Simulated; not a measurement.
{"formula": "YMg14Fe", "space_group": "Amm2", "property": "Bader charges", "method": {"name": "r²SCAN, with Bader's analysis of the density", "program": "our DFT code", "known_error": "In our tests on over 100 crystals, our DFT code's and VASP's mean charges of an element differed by 0.01 e in the median, and by about 0.3 e at most, in perchlorates, where our DFT code's match a calculation with all the electrons."}, "notes": ["Sites are numbered by element in the order of the structure's list, and are given only where an element's atoms differ by 0.05 e or more.", "A Bader charge is not an oxidation state: in a salt it's usually smaller, and in an alloy it also counts how the atoms share the space.", "Our own script averages the atoms' charges, and gives any maximum of the density on a bond between two like atoms of a non-metal or metalloid to those atoms.", "Electrons between the atoms, as in an electride, count as an atom's unless the density has a maximum there.", "The remaining notes are on the crystal's structure and ground state.", "r²SCAN puts the magnetic metals Cr, Fe and Co too low in energy beside many of their compounds, so one that has been made can seem unstable, most of all where that element is among its competing phases.", "r²SCAN can give a metal moments that are too large, or that the real one lacks, and can choose the wrong order."], "caution": "Some of these results are doubtful; see the notes after them.", "structure": {"cell": {"a": 10.236, "b": 6.235, "c": 11.308}, "sites": [["Y", "2a", 0, 0, 0], ["Mg", "2b", 0.5, 0, 0.0122], ["Mg", "2b", 0.5, 0, 0.5092], ["Mg", "4c", 0.2277, 0, 0.3577], ["Mg", "4c", 0.2593, 0, 0.8463], ["Mg", "4d", 0, 0.24, 0.7477], ["Mg", "4e", 0.5, 0.2453, 0.2609], ["Mg", "8f", 0.2494, 0.2466, 0.5978], ["Fe", "2a", 0, 0, 0.5192]], "relaxed_in": "r²SCAN", "starting_structure": "a calculated one from the Alexandria database"}, "values": {"mean_charges_e": {"Y": null, "Mg": 0.31, "Fe": -3.8}, "charges_of_unlike_sites_e": {"Mg1": -0.57, "Mg2": 0.02, "Mg3": 0.84, "Mg4": -0.41, "Mg5": 0.75, "Mg6": 0.07, "Mg7": 0.58}, "mean_basin_volumes_Å3": {"Y": 21.6, "Mg": 19.4, "Fe": 53.3}, "electrons_outside_the_atoms_per_formula_unit": null}, "ground_state": {"method": "r²SCAN", "program": "our DFT code", "energy_above_hull_meV_per_atom": 95, "magnetic_order": "ferromagnetic", "kind_of_order_is_decided_in_this_method": false}, "notes_on_the_results": {"notes": ["The density has maxima away from the nuclei, whose 1.49 electrons per formula unit belong to no atom.", "Some are so faint that a small change of the density could remove them. Y has +0.98 e with them and about +0.70 without, so its charge is not settled.", "The basins leave out 4% of the cell, where the density is under 0.001 electrons per bohr³ or belongs to no atom.", "The remaining notes are on the crystal's structure and ground state.", "Learned potentials relaxed some other structures of this formula and put them higher, and DFT didn't calculate them, so one may still be lower.", "The magnetic order is undecided, since the lowest states are too close to rank with confidence."]}, "run_times": {"this_property": ["Our DFT code, r²SCAN single point with Bader charges (16 atoms, 648 k-points, spin-polarised): 4.1 min on 16 vCPUs (Intel Xeon)."]}}